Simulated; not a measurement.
{"property": "core-level binding energies and their shifts (XPS)", "surface": "TiN(111), with a full layer of NH in the places of the next N", "species": "What this step leaves on the surface.", "step": "First ligand exchange, on TiN(111), with a full layer of NH in the places of the next N: TiI₄ binds at N–H and loses I as HI", "equation": "N–H* + TiI₄ → N–TiI₃* + HI", "notation": "A star marks what is bound to the surface.", "molecules": ["TiI₄, titanium tetraiodide", "HI, hydrogen iodide"], "structure_from": "r²SCAN+rVV10 in our DFT code relaxed it, after a search with a learned potential. In that functional the step's energy is -1.21 eV, where a negative one is downhill. That doesn't show that the step occurs, and the product may have lower forms.", "series": ["Core levels after a step on several surfaces: TiI₄ binds at X–H and loses I as HI, changing the surface", "Core levels after a step on TiN(111), with a full layer of NH in the places of the next N: TiL₄ binds at N–H and loses L as HL, changing the ligand L"], "slab": "The slab was cut from the bulk crystal, with 7 atomic layers, of which 4 are Ti. The lowest 3 are held at the bulk's places. A held layer of O covers its back. Here its cell has 49 Ti, 48 N, 12 O, 11 H and 3 I in all, on 0.93 nm², which makes 1.08 of the added species per nm². The full, ordered layer is an idealised ending.", "definition": "A binding energy is the energy that takes one electron out of that atom's core shell, with the other electrons relaxed and the nuclei held, as in the main line of an X-ray photoelectron spectrum (XPS). It counts from the Fermi level. For a shift from a gas, the clean face's work function is added. A shift is this line less the other, so that a positive one is a higher binding energy. Its initial-state part is the change in the depth of the shell's Kohn–Sham level without a hole, and its final-state part is the rest, which is negative where the hole is better screened. Satellites, multiplets and vibrations are left out.", "method": "Plane-wave PAW DFT in VASP 6.6.1, in r²SCAN, RPBE and PBEsol, all on that one structure, with a cutoff of 450 eV, real-space projectors, Gaussian smearing of 0.15 eV, a shifted 3×3 mesh, and the Coulomb kernel cut off across the vacuum. The PAW files are Ti_sv, N_GW, O, H and I. Each energy is the difference of two self-consistent total energies, with and without the hole (ΔSCF). The hole is spherical and has no spin, and the rest of the core is frozen. The runs have no spin. The electron goes to the Fermi level. Our own classical correction, for a charge and its mirror image with the calculated dipole, takes out the repulsion of the hole's periodic images. Charges are Bader's, from critic2, and count the hole's own. They're only a rough guide to a shift, since a hole makes its atom's basin swell, and the border between two atoms of one element moves easily. So a species' gain of Bader electrons overstates what the hole draws from the slab, most of all where its atom is bonded to the surface. A bond here is a distance within about 0.4 Å of the sum of two covalent radii.", "scale": "The calculation gives only differences, so each functional is made to match one measured line of each element, which no shift depends on: Ti 2p3/2 at 453.8 eV from the Fermi level in titanium (as given by the X-Ray Data Booklet); I 3d5/2 at 627.56 eV in HI gas (as given by Beach, 1985); N 1s at 405.52 eV in NH3 gas (as given by Jana and Herbert, 2023).", "known_errors": "Our lab check was on faces of metals, clean and with atoms or small molecules. r²SCAN missed 19 measured shifts of the substrate's own top atoms by 0.07 eV on average, or 20% of their mean size (RPBE by 0.06 eV and PBEsol by 0.06 eV), and by 0.1 at most, and had the right sign in 15 of the 15 of 0.2 eV or more. It missed 34 binding energies by 0.20 eV on average, or 0.05% (RPBE by 0.26 eV and PBEsol by 0.27 eV), and by 0.7 at most. In a change of those from one species or surface to another it missed by 0.29 eV, or 23% of the changes' mean size. That met our own marks. It had no case like this one, with such a species on this sort of substrate, so these values' errors may be larger. A transition metal's own line in a compound is less sure: r²SCAN missed 6 measured shifts of Ti, Cr, Fe and Co between gases by 0.45 eV on average, or 18% (HSE06 by 0.30 eV). The scale of Ti is set in a metallic crystal, and carries over to other materials less well. On such scales r²SCAN's binding energies of gases were off from measurements by -0.1 to +0.1 eV for Sn, -1.2 to -0.3 eV for Ti, -1.1 to -0.3 eV for Cr, +0.3 to +0.4 eV for Fe and +0.2 to +0.9 eV for Co (at most 0.3%), and no other element was tested. A distance between such a line and another element's has that error too, and shifts between like compounds should be surer. On the molecules by which we chose the PAW files, r²SCAN's shifts differed on average from those of all-electron PySCF, whose whole core relaxes, by 0.09 eV for Ti (3%; 3 molecules; 0.10 eV in the final-state part alone), 0.05 eV for I (1%; 3 molecules; 0.32 eV in the final-state part alone) and 0.04 eV for N (1%; 8 molecules; 0.02 eV in the final-state part alone). In tests on Al, Cu or Ru, a line moved by 0.02 eV on average and 0.07 at most with the holes twice as far apart, at the same coverage (6 holes, in PBEsol); by 0.01 eV on average and 0.02 at most with a finer k-mesh (6 holes, in PBEsol); by 0.04 eV on average and 0.14 at most with a cutoff of 600 eV and exact projectors (6 holes, in r²SCAN). At the top of a tall species the holes' distance moved one by 0.11 eV. No thicker slab of a metal was tested. No shift of a surface species from a free molecule was checked against measurements, and such a one also has the error of the face's vacuum level. The lines are for this coverage, and include the field of the species in the other cells. In three PBEsol tests outside metals, a quarter of the coverage moved a line by 0.14 to 0.37 eV, or 14 to 27% of the species' change to the vacuum level. A line also depends on its structure: bonds 0.02 Å shorter moved one molecule's Hf 4f by 0.22 eV.", "substrate": {"about": "Its own lines are of a hole in a supercell of 128 atoms of the bulk crystal, at the slab's calculated lattice. The scales' crystals have lattices of their own, so even a pure metal's line can differ a little from the one that sets its scale.", "binding_energy_eV": {"Ti 2p3/2": {"r²SCAN": 454.73, "RPBE": 454.75, "PBEsol": 454.76}, "N 1s": {"r²SCAN": 397.22, "RPBE": 397.22, "PBEsol": 397.43}}, "clean_face's_work_function_eV": {"r²SCAN": 2.43, "RPBE": 2.39, "PBEsol": 2.54}, "work_function_with_the_species_in_r²SCAN_eV": 5.66}, "lines": [{"line": "Ti 2p3/2", "atom": "Ti1", "which_is": "Ti in I3Ti, bonded to 3 I, and to 3 N of the surface", "atoms_like_it_with_itself": 1, "bond_lengths_ang": {"I": [2.75, 2.8, 2.97], "surface N": [1.91, 2.13, 2.16]}, "height_over_the_clean_face's_outermost_heavy_atom_ang": 1.3, "doubt": "So cases with and without spin compare poorly.", "binding_energy_eV": {"RPBE": 455.34, "PBEsol": 455.3}, "shifts": [{"from": "the substrate's own line", "eV": {"RPBE": 0.58, "PBEsol": 0.55}, "initial-state_part_in_r²SCAN_eV": 0.72, "final-state_part_in_r²SCAN_eV": 0.03}, {"from": "free TiI4's Ti bonded to 4 I", "eV": {"RPBE": -5.05, "PBEsol": -4.97}, "initial-state_part_in_r²SCAN_eV": -2.71, "final-state_part_in_r²SCAN_eV": -2.52}], "in_r²SCAN": {"bader_charge_without_and_with_the_hole_e": [1.88, 1.51], "species'_gain_of_bader_electrons_with_the_hole": 1.21, "correction_for_the_hole's_images_already_included_eV": 0.0}}, {"line": "I 3d5/2", "atom": "I2", "which_is": "I in I3Ti, bonded to Ti", "atoms_like_it_with_itself": 3, "bond_lengths_ang": {"Ti": [2.75]}, "hydrogen_bonds": ["accepted from N, 2.44 Å from the H"], "height_over_the_clean_face's_outermost_heavy_atom_ang": 3.0, "binding_energy_eV": {"r²SCAN": 618.56, "RPBE": 618.61, "PBEsol": 618.63}, "shifts": [{"from": "free TiI4's I bonded to Ti", "eV": {"r²SCAN": -5.16, "RPBE": -5.07, "PBEsol": -5.0}, "initial-state_part_in_r²SCAN_eV": -3.5, "final-state_part_in_r²SCAN_eV": -1.66}], "in_r²SCAN": {"bader_charge_without_and_with_the_hole_e": [-0.51, 0.04], "species'_gain_of_bader_electrons_with_the_hole": 0.63, "range_of_the_like_atoms'_initial-state_shifts_from_this_one_eV": [-0.29, 0.04], "correction_for_the_hole's_images_already_included_eV": -0.07}}, {"line": "N 1s", "atom": "N3", "which_is": "surface N bonded to H and 3 Ti, and to Ti of the species", "atoms_like_it_with_itself": 2, "bond_lengths_ang": {"H": [1.03], "Ti": [2.08, 2.08, 2.16], "species Ti": [2.16]}, "hydrogen_bonds": ["donated to I, 2.72 Å from the H"], "height_over_the_clean_face's_outermost_heavy_atom_ang": 0.1, "binding_energy_eV": {"r²SCAN": 396.98, "RPBE": 396.93, "PBEsol": 397.1}, "shifts": [{"from": "the substrate's own line", "eV": {"r²SCAN": -0.24, "RPBE": -0.28, "PBEsol": -0.34}, "initial-state_part_in_r²SCAN_eV": -0.64, "final-state_part_in_r²SCAN_eV": 0.4}], "in_r²SCAN": {"bader_charge_without_and_with_the_hole_e": [-1.59, -1.42], "correction_for_the_hole's_images_already_included_eV": 0.0}}, {"line": "N 1s", "atom": "N4", "which_is": "surface N bonded to 3 Ti, and to Ti of the species", "atoms_like_it_with_itself": 1, "bond_lengths_ang": {"Ti": [2.02, 2.04, 2.05], "species Ti": [1.91]}, "height_over_the_clean_face's_outermost_heavy_atom_ang": 0.0, "binding_energy_eV": {"r²SCAN": 396.14, "RPBE": 396.15, "PBEsol": 396.38}, "shifts": [{"from": "the substrate's own line", "eV": {"r²SCAN": -1.07, "RPBE": -1.06, "PBEsol": -1.06}, "initial-state_part_in_r²SCAN_eV": -1.0, "final-state_part_in_r²SCAN_eV": -0.07}], "in_r²SCAN": {"bader_charge_without_and_with_the_hole_e": [-1.49, -1.32], "correction_for_the_hole's_images_already_included_eV": 0.0}}], "agreement_of_the_functionals": {"shifts_whose_sign_they_agree_on": 5, "shifts_whose_sign_they_disagree_on": 0, "their_mean_span": "0.15 eV, or 6% of the shifts' mean size"}, "clean_face's_top_atoms'_binding_energies_in_r²SCAN_eV": ["N bonded to H and 3 Ti, 0.0 Å deep: 396.56", "Ti bonded to 6 N, 1.1 Å deep: 454.92", "N bonded to 6 Ti, 2.3 Å deep: 397.12", "Ti bonded to 6 N, 3.5 Å deep: 454.71"], "structure": {"about": "In Å, with z along the outward normal. The atoms with lines are numbered, and the rest of the species and the slab's nearest atoms follow.", "cell_ang": [[10.347, 0.0, 0.0], [-5.174, 8.961, 0.0], [0.0, 0.0, 23.0]], "atoms": ["Ti1 0.00 0.00 0.00", "I2 -0.60 -2.08 1.70", "N3 0.72 1.62 -1.23", "N4 0.73 -1.22 -1.28", "I -1.74 1.69 1.72", "I 2.07 0.73 1.73", "H 1.02 2.11 -0.37", "Ti 1.58 -2.71 -2.33", "Ti 1.66 0.20 -2.42", "Ti -0.97 -1.32 -2.43", "Ti -0.97 1.72 -2.43", "N -1.73 0.17 -1.23", "Ti 1.63 3.18 -2.42", "H -2.29 0.33 -0.37", "H -1.74 -2.74 -0.34", "H 3.28 0.26 -0.34", "H -1.81 3.06 -0.32", "N -0.10 0.22 -3.64", "N 2.49 -1.29 -3.63", "N -0.10 -2.78 -3.63", "N -0.11 3.20 -3.63", "N 2.49 1.70 -3.64", "N -1.83 3.20 -1.34", "N 3.38 0.21 -1.36", "N -1.84 -2.80 -1.37", "N 0.75 -4.26 -1.32", "N 3.35 -2.76 -1.32", "N 0.76 4.67 -1.33", "N 3.34 3.18 -1.33", "H 0.71 -4.19 -0.30"]}, "run_times": ["the ground state of a slab in VASP, in PBEsol and then RPBE and then r²SCAN (123 atoms): 1,933 s on 16 vCPUs (Intel Xeon).", "a core hole of a slab in VASP, in PBEsol and then RPBE and then r²SCAN, 4 runs (123 atoms): 2,118 to 11,809 s each on 16 vCPUs (AMD EPYC, Intel Xeon)."]}